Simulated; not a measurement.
{"property": "binding energies and charge levels of a defect pair", "host": "α-quartz SiO₂", "formula": "SiO2", "space_group": "P3_221", "defect": "C on a site of O next to C on a site of O", "symbol": "C_O–C_O", "method": "The defects' values and the gaps are calculated by DFT, and not measured. The main ones are the hybrid HSE06's, with PBE0's and r²SCAN's beside them where those were obtained. The program is the DFT code, a plane-wave PAW code, at 420 eV, with one mean-value k-point in each supercell. In every functional the cell is held at r²SCAN's lattice, and the host's sites and the distances between them are r²SCAN's. At each charge r²SCAN relaxed many starts in the small cell (sites, bonds made or broken, spins and random moves), and the best of those in the main cell. HSE06 then relaxed the best few at the charges that might be stable, with further starts where a carrier might settle on one atom. PBE0, whose gap is wider, relaxed HSE06's lowest states again. Charged cells have Kumagai and Oba's correction (Phys. Rev. B 89, 195205), by our own code, with the static permittivity. Band edges are the perfect crystal's in the same functional, a hybrid's from a coarse mesh plus r²SCAN's change to a fine one, and they aren't shifted to the measured gap. As a check of the size, r²SCAN's lowest structures were relaxed again in the large cell. There is no spin–orbit coupling, dispersion term or vibrational energy. Each run's spin is collinear and fixed. Open shells with no net spin were tried only on dangling bonds in a covalent crystal, or where some moments had turned over by themselves. Holes on separate anions were mostly tried only with parallel spins, so their net spin is undecided.", "known_error": "Against 60 measured levels of pairs, most of them in Si and none a deep one in an oxide, this method's HSE06 missed by 0.09 eV on average and by at most 0.42, so close levels or spins may be in the wrong order, and 14 of the 60 came out metastable or at or beyond a band's edge. Against 18 measured binding energies HSE06 missed by 0.21 eV on average and by at most 0.74, nearly always binding too strongly. Other functionals' values weren't checked against measurements. Levels in wide-gap oxides and nitrides are probably less sure, since they move with the share of exact exchange. The large cell moved about 95% of r²SCAN's levels and bindings by 0.09 eV or less, though it tends to move a layered host's further. Searching 61 defects again, with three times the random moves, found a lower state in HSE06 for 5 of them, by 0.2 to 0.5 eV, and at 7 of 183 stable charges.", "definitions": "The two parts are nearest neighbours of their kinds of site, except where an atom has left its site and joins them, and an interstitial lies beside its partner or on an atom beside it. A binding energy is the separate parts' energy less the pair's, so it's positive where they attract. At a fixed charge the parts share it in the cheapest way that their counted states allow, which may leave a hole (h⁺) or an electron (e⁻) to the crystal. At a given Fermi level each has its own stable charge, and electrons come and go at that level. A neutral defect is the lowest of its neutral state and its charged ones with their carriers given to the crystal, at the band's edge or self-trapped. Each charge has the lowest sites, shape and spin that were found for it, so a level may join states on unlike sites. Levels are thermodynamic. Stable charges, structures and unlabelled values are HSE06's. A level at or just beyond an edge is of a localised state, and may lie inside the real gap, above all where HSE06's is too narrow. Another functional's values are for the same charges, from its own valence band, and may lie outside its own gap. They're left out where no such state was obtained in it, or its lowest isn't counted. A state isn't counted if a carrier has over 30% of its weight spread on the far half of the atoms, so shallow, hydrogen-like levels are missing, and such a donor or acceptor shows as charged across the gap. Nor is one in which the host breaks down at an extreme charge, by joining its anions with more holes than the parts bring or by further atoms leaving their sites, though most that have a milder charge's shape do count, as do most pairs with v_O at +2. Such states weren't searched in full. A state's energy is its cell's less the perfect cell's, with its electrons exchanged at the valence band's top and no reservoir for its atoms. Its nearest atoms are in Å from its middle. An atom's moment is the spin in its share of the cell, which can be a neighbour's dangling bond's. A small v is a vacancy.", "notes_with_values_in_HSE06_unless_they_name_another_method": ["Some of these results are doubtful; see the notes after them."], "band_gap_eV": {"HSE06": 7.78, "PBE0": 8.55, "r2SCAN": 6.6}, "binding_energies": {"at_fixed_charge": [{"reaction": "C_O(0) + C_O(+2) → C_O–C_O(+2)", "binding_eV": {"HSE06": 4.92, "PBE0": 4.91, "r2SCAN": 4.95, "r2SCAN_in_the_large_cell": 4.77}}, {"reaction": "C_O(0) + C_O(0) → C_O–C_O(0)", "binding_eV": {"HSE06": 4.72, "PBE0": 4.7, "r2SCAN": 4.4, "r2SCAN_in_the_large_cell": 4.28}}, {"reaction": "C_O(-1) + C_O(0) → C_O–C_O(-1)", "binding_eV": {"HSE06": 3.9, "PBE0": 3.89, "r2SCAN": 3.62, "r2SCAN_in_the_large_cell": 3.52}}, {"reaction": "C_O(-1) + C_O(-1) → C_O–C_O(-2)", "binding_eV": {"HSE06": 1.76, "PBE0": 1.75, "r2SCAN": 1.43, "r2SCAN_in_the_large_cell": 1.24}}, {"reaction": "C_O(-2) + C_O(-2) → C_O–C_O(-4)", "binding_eV": {"HSE06": -2.33, "PBE0": -2.33, "r2SCAN": -2.27, "r2SCAN_in_the_large_cell": -2.29}}], "by_fermi_level_in_HSE06": [{"fermi_level": "the valence band's top", "reaction": "C_O(+2) + C_O(+2) + 2 e⁻ → C_O–C_O(+2)", "doubt": "Undecided, since in HSE06 it would move by -3.6 eV with the rearranged states that aren't counted.", "binding_eV": {"HSE06": 1.0}}, {"fermi_level": "mid-gap", "reaction": "C_O(0) + C_O(0) → C_O–C_O(0)", "binding_eV": {"HSE06": 4.72}}, {"fermi_level": "the conduction band's bottom", "reaction": "C_O(-2) + C_O(-2) → C_O–C_O(-4)", "binding_eV": {"HSE06": -2.33}}], "between_neutral_defects_in_HSE06": {"binding_eV": {"HSE06": 4.72}, "with_their_carriers_in_the_crystal": []}}, "stable_charges_in_HSE06": [2, 0, -1, -2, -4], "charge_transition_levels": [{"transition": "(+2/0)", "above_valence_band_eV": {"HSE06": 2.06, "PBE0": 2.46, "r2SCAN": 1.27, "r2SCAN_in_the_large_cell": 1.24}, "below_conduction_band_in_HSE06_eV": 5.72}, {"transition": "(0/-1)", "above_valence_band_eV": {"HSE06": 5.92, "PBE0": 6.31, "r2SCAN": 5.01, "r2SCAN_in_the_large_cell": 5.01}, "below_conduction_band_in_HSE06_eV": 1.86}, {"transition": "(-1/-2)", "above_valence_band_eV": {"HSE06": 7.25, "PBE0": 7.64, "r2SCAN": 6.42, "r2SCAN_in_the_large_cell": 6.54}, "below_conduction_band_in_HSE06_eV": 0.54}, {"transition": "(-2/-4)", "above_valence_band_eV": {"HSE06": 7.72, "PBE0": 8.12, "r2SCAN": 6.74, "r2SCAN_in_the_large_cell": 6.6}, "below_conduction_band_in_HSE06_eV": 0.06}], "levels_of_metastable_charges_between": [{"transition": "(+2/+1)", "above_valence_band_eV": {"HSE06": 2.12, "r2SCAN": 1.28}, "below_conduction_band_in_HSE06_eV": 5.66}, {"transition": "(+1/0)", "above_valence_band_eV": {"HSE06": 2.0, "r2SCAN": 1.26}, "below_conduction_band_in_HSE06_eV": 5.79}, {"transition": "(-3/-4)", "above_valence_band_eV": {"HSE06": 6.86, "r2SCAN": 5.99}, "below_conduction_band_in_HSE06_eV": 0.92}], "parts_alone": {"C_O": {"stable_charges_in_HSE06": [2, 0, -1, -2], "charge_transition_levels": [{"transition": "(+2/0)", "above_valence_band_eV": {"HSE06": 1.96, "PBE0": 2.35, "r2SCAN": 0.99, "r2SCAN_in_the_large_cell": 1.0}, "below_conduction_band_in_HSE06_eV": 5.82}, {"transition": "(0/-1)", "above_valence_band_eV": {"HSE06": 5.11, "PBE0": 5.51, "r2SCAN": 4.23, "r2SCAN_in_the_large_cell": 4.25}, "below_conduction_band_in_HSE06_eV": 2.68}, {"transition": "(-1/-2)", "above_valence_band_eV": {"HSE06": 5.67, "PBE0": 6.07, "r2SCAN": 4.89, "r2SCAN_in_the_large_cell": 4.83}, "below_conduction_band_in_HSE06_eV": 2.11}], "levels_of_metastable_charges_between": [{"transition": "(+2/+1)", "above_valence_band_eV": {"HSE06": 2.23, "PBE0": 2.62, "r2SCAN": 1.33, "r2SCAN_in_the_large_cell": 1.32}, "below_conduction_band_in_HSE06_eV": 5.55}, {"transition": "(+1/0)", "above_valence_band_eV": {"HSE06": 1.69, "PBE0": 2.08, "r2SCAN": 0.66, "r2SCAN_in_the_large_cell": 0.67}, "below_conduction_band_in_HSE06_eV": 6.1}]}}, "states": [{"method": "HSE06", "charge": 2, "stable_for_fermi_levels_eV": [0.0, 2.06], "net_spin_μB": 0, "structure": "One Si lies between the sites, with 3 O at 1.56 to 1.79 Å and 1 C at 1.93 Å. One C lies 0.65 Å from a 2-fold site of O, with 1 C at 1.25 Å and 1 Si at 1.97 Å. One C lies 0.82 Å from a 2-fold site of O, with 1 C at 1.25 Å and 2 Si at 1.93 to 1.97 Å. A 4-fold site of Si is empty, 1.33 Å from the Si, 1.32 Å from the C and 1.10 Å from the C.", "energy_eV": {"HSE06": 635.136}, "of_which_Kumagai_Oba_correction_eV": 1.452, "nearest_atoms": ["Si 0.51 -0.27 1.31", "C -0.73 0.16 -0.97", "C 0.46 0.05 -0.59", "O -0.45 -1.49 1.44", "O 0.05 1.14 1.86", "O 1.98 -0.59 2.27", "Si -2.59 0.18 -1.59", "Si 2.10 0.36 -1.63"], "next_state_found": {"method": "HSE06", "higher_by_eV": {"HSE06": 0.05}, "net_spin_μB": 0, "structure": "One Si lies between the sites, with 3 O at 1.57 to 1.78 Å and 1 C at 1.88 Å. One C lies 0.33 Å from a 2-fold site of O, with 1 C at 1.25 Å and 2 Si at 1.88 to 1.96 Å. One C lies between the sites, with 1 C at 1.25 Å, 1 Si at 1.93 Å and 1 O at 2.43 Å. A 4-fold site of Si is empty, 1.40 Å from the Si, 1.33 Å from the C and 1.35 Å from the C. A 2-fold site of O is empty, 3.00 Å from the Si, 2.35 Å from the C and 1.28 Å from the C. The two empty sites are 1.62 Å apart."}}, {"method": "HSE06", "charge": 1, "stable_for_fermi_levels_eV": null, "net_spin_μB": 1, "structure": "One C lies 0.40 Å from a 2-fold site of O, with 1 C at 1.30 Å and 2 Si at 1.87 to 1.88 Å. One C lies between the sites, with 1 C at 1.30 Å and 2 Si at 1.82 to 1.88 Å. A 2-fold site of O is empty, 2.30 Å from the C and 1.13 Å from the C. Those two atoms are 1.30 Å apart. Its largest moments, in μB, are 0.34 on C, 0.22 on C and 0.22 on Si.", "energy_eV": {"HSE06": 637.26}, "of_which_Kumagai_Oba_correction_eV": 0.378}, {"method": "HSE06", "charge": 0, "stable_for_fermi_levels_eV": [2.06, 5.92], "net_spin_μB": 0, "structure": "One C lies between the sites, with 1 C at 1.38 Å and 2 Si at 1.88 to 1.89 Å. One C lies 0.70 Å from a 2-fold site of O, with 1 C at 1.38 Å and 2 Si at 1.86 to 1.90 Å. A 2-fold site of O is empty, 1.35 Å from the C and 2.71 Å from the C. Those two atoms are 1.38 Å apart.", "energy_eV": {"HSE06": 639.257}, "of_which_Kumagai_Oba_correction_eV": 0, "nearest_atoms": ["C -0.01 -0.05 -0.11", "C -1.15 -0.48 0.54", "Si -0.14 1.10 -1.59", "Si 1.48 -1.09 0.42", "Si -0.62 -1.29 2.13", "Si -2.99 -0.63 0.10", "O 1.19 1.68 -2.36", "O 0.86 -1.83 1.74"], "next_state_found": {"method": "HSE06", "higher_by_eV": {"HSE06": 0.13}, "net_spin_μB": 0, "structure": "One C lies 0.72 Å from a 2-fold site of O, with 1 C at 1.38 Å and 2 Si at 1.86 to 1.91 Å. One C lies between the sites, with 1 C at 1.38 Å and 2 Si at 1.89 to 1.90 Å. A 2-fold site of O is empty, 2.70 Å from the C and 1.34 Å from the C. Those two atoms are 1.38 Å apart."}}, {"method": "HSE06", "charge": -1, "stable_for_fermi_levels_eV": [5.92, 7.25], "net_spin_μB": 1, "structure": "One C lies between the sites, with 1 C at 1.49 Å and 2 Si at 1.80 to 1.82 Å. One C lies 0.65 Å from a 2-fold site of O, with 1 C at 1.49 Å and 2 Si at 1.80 to 1.81 Å. A 2-fold site of O is empty, 1.29 Å from the C and 2.75 Å from the C. Those two atoms are 1.49 Å apart. Its largest moments, in μB, are 0.38 on C and 0.36 on C.", "energy_eV": {"HSE06": 645.176}, "of_which_Kumagai_Oba_correction_eV": 0.325, "nearest_atoms": ["C 0.04 -0.02 -0.12", "C -1.20 -0.48 0.56", "Si -0.12 1.06 -1.55", "Si 1.43 -1.08 0.37", "Si -0.65 -1.26 2.09", "Si -2.94 -0.69 0.11", "O 1.20 1.66 -2.37", "O -0.99 0.29 -2.70"], "next_state_found": {"method": "HSE06", "higher_by_eV": {"HSE06": 0.11}, "net_spin_μB": 1, "structure": "One C lies 0.66 Å from a 2-fold site of O, with 1 C at 1.49 Å and 2 Si at 1.80 to 1.82 Å. One C lies between the sites, with 1 C at 1.49 Å and 2 Si at 1.81 to 1.82 Å. A 2-fold site of O is empty, 2.75 Å from the C and 1.27 Å from the C. Those two atoms are 1.49 Å apart. Its largest moments, in μB, are 0.38 on C and 0.36 on C."}}, {"method": "HSE06", "charge": -2, "stable_for_fermi_levels_eV": [7.25, 7.72], "net_spin_μB": 0, "structure": "One C lies 0.76 Å from a 2-fold site of O, with 1 C at 1.56 Å and 2 Si at 1.75 to 1.76 Å. One C lies between the sites, with 1 C at 1.56 Å and 2 Si at 1.75 Å. A 2-fold site of O is empty, 2.83 Å from the C and 1.27 Å from the C. Those two atoms are 1.56 Å apart.", "energy_eV": {"HSE06": 652.423}, "of_which_Kumagai_Oba_correction_eV": 1.369, "nearest_atoms": ["C -0.79 -0.98 -0.75", "C 0.05 0.10 0.02", "Si 1.40 1.04 -0.59", "Si -0.91 0.99 1.18", "Si -0.63 -2.66 -0.29", "Si -1.91 -0.65 -2.06", "O 2.72 1.34 0.38", "O -0.18 2.05 2.23", "O -1.79 0.05 2.18"], "next_state_found": {"method": "HSE06", "higher_by_eV": {"HSE06": 0.26}, "net_spin_μB": 0, "structure": "One C lies between the sites, with 1 C at 1.60 Å and 2 Si at 1.74 to 1.77 Å. One C lies 0.62 Å from a 2-fold site of O, with 1 C at 1.60 Å and 2 Si at 1.74 to 1.75 Å. A 2-fold site of O is empty, 1.19 Å from the C and 2.78 Å from the C. Those two atoms are 1.60 Å apart."}}, {"method": "HSE06", "charge": -3, "stable_for_fermi_levels_eV": null, "net_spin_μB": 1, "structure": "One Si lies between the sites, with 3 O at 1.63 to 1.65 Å and 1 C at 1.79 Å. One C lies 0.92 Å from a 2-fold site of O, with 3 Si at 1.82 to 2.09 Å. One C lies 0.47 Å from a 2-fold site of O, with 3 Si at 1.76 to 1.79 Å. A 4-fold site of Si is empty, 1.48 Å from the Si, 4.69 Å from the C and 3.26 Å from the C. Its largest moments, in μB, are 0.79 on C.", "energy_eV": {"HSE06": 661.006}, "of_which_Kumagai_Oba_correction_eV": 2.765}, {"method": "HSE06", "charge": -4, "stable_for_fermi_levels_eV": [7.72, 7.78], "net_spin_μB": 0, "structure": "One Si lies between the sites, with 3 O at 1.62 to 1.66 Å and 1 C at 1.78 Å. One Si lies between the sites, with 3 O at 1.64 to 1.65 Å and 1 C at 1.77 Å. One C lies 0.46 Å from a 2-fold site of O, with 3 Si at 1.74 to 1.78 Å. One C lies 0.53 Å from a 2-fold site of O, with 3 Si at 1.75 to 1.78 Å. A 4-fold site of Si is empty, 1.40 Å from the Si, 5.79 Å from the Si and 3.17 Å from the C. A 4-fold site of Si is empty, 5.98 Å from the Si, 1.33 Å from the Si and 5.73 Å from the C. The two empty sites are 6.59 Å apart.", "energy_eV": {"HSE06": 667.868}, "of_which_Kumagai_Oba_correction_eV": 4.872, "nearest_atoms": ["Si -0.14 2.31 -0.80", "Si 0.25 -2.35 0.99", "C -0.50 1.03 -1.98", "C -0.66 -1.44 -0.23", "O -0.47 1.86 0.73", "O -0.13 -1.82 2.49", "O -0.02 -3.98 1.08", "O 1.86 -2.19 0.68", "O -0.98 3.67 -1.21", "O 1.42 2.86 -0.71", "Si -1.43 1.41 -3.40", "Si -2.31 -0.98 0.17", "O 2.06 -3.28 3.31", "Si 0.12 -0.60 -1.59", "O -0.10 4.53 1.52"], "next_state_found": {"method": "HSE06", "higher_by_eV": {"HSE06": 0.28}, "net_spin_μB": 0, "structure": "One Si lies between the sites, with 3 O at 1.63 to 1.66 Å and 1 C at 1.78 Å. One Si lies between the sites, with 3 O at 1.63 to 1.65 Å and 1 C at 1.75 Å. One C lies 0.43 Å from a 2-fold site of O, with 3 Si at 1.74 to 1.78 Å. One C lies 0.60 Å from a 2-fold site of O, with 3 Si at 1.75 to 1.78 Å. A 4-fold site of Si is empty, 6.55 Å from the Si, 1.27 Å from the Si and 5.91 Å from the C. A 4-fold site of Si is empty, 1.42 Å from the Si, 6.10 Å from the Si and 3.19 Å from the C."}}], "search": {"charges_tried": [-6, -5, -4, -3, -2, -1, 0, 1, 2, 3, 4], "r2SCAN_relaxations_in_the_small_cell": 682, "r2SCAN_relaxations_in_the_main_cell": 62, "HSE06_relaxations": 29}, "host_crystal": {"lattice": "relaxed in r²SCAN", "primitive_cell_Å": ["4.9208 0.0000 0.0000", "-2.4604 4.2615 0.0000", "0.0000 0.0000 5.4165"], "atoms_Å": ["Si 2.3079 0.0000 3.6110", "Si -1.1539 1.9987 1.8055", "Si 1.3064 2.2628 0.0000", "O -1.0889 3.1153 2.9720", "O 0.3069 1.7608 1.1665", "O 0.7820 3.6469 4.7775", "O 3.2424 0.6146 2.4444", "O 1.3715 1.1462 4.2499", "O 2.7673 2.5007 0.6389"], "static_permittivity_in_r2SCAN_xx_yy_zz": [4.4, 4.4, 4.6], "supercells": {"small": {"atoms": 72, "nearest_image_Å": 10.1}, "main": {"atoms": 144, "nearest_image_Å": 13, "matrix": [[-2, 1, 0], [-2, -3, 0], [2, 1, 2]], "k_point": [0.23, -0.23, -0.25]}, "large": {"atoms": 288, "nearest_image_Å": 16.9}}}, "notes_on_the_results": {"notes_with_values_in_HSE06_unless_they_name_another_method": ["C_O–C_O(-2) has rearranged so that its parts' sites are 3.58 Å apart, against 2.62 Å for the nearest such sites, so its binding and levels aren't those of a plain pair on nearest sites. One on neighbouring sites was 0.26 eV higher.", "C_O–C_O(-4) has a charge correction of 4.9 eV, so its energy is less sure.", "C_O–C_O(-4) fits a point charge poorly, so its correction may be off by 0.6 eV, by a rough estimate.", "C_O–C_O(+2) has a state in which atoms of the host have joined or left their sites, which isn't counted, whether the host or a guest holds the further holes. It would lie under the less positive charges for a Fermi level below 2.16 eV. The state that is given lies 0.20 eV above it.", "C_O–C_O(+4) has a state in which atoms of the host have joined or left their sites, which isn't counted, whether the host or a guest holds the further holes. It would lie under the less positive charges for a Fermi level below 0.64 eV.", "C_O(+3) has a state in which atoms of the host have joined or left their sites, which isn't counted, whether the host or a guest holds the further holes. It would lie under the less positive charges for a Fermi level below 0.35 eV.", "C_O(+4) has a state in which atoms of the host have joined or left their sites, which isn't counted, whether the host or a guest holds the further holes. It would lie under the less positive charges for a Fermi level below 1.23 eV."]}, "run_times": ["search of many r²SCAN relaxations, four at a time, in the small cell, 13 runs (72 atoms): 753 to 1,363 s each on 16 vCPUs (AMD EPYC).", "r²SCAN relaxation, in the main cell, 63 runs: 29 to 364 s each on 8 vCPUs (AMD EPYC, Intel Xeon).", "HSE06 band edges, in the primitive cell (9 atoms): 14 s on 32 vCPUs (AMD EPYC).", "r²SCAN band edges, in the primitive cell, 2 runs (9 atoms): 5 to 16 s each on 32 vCPUs (AMD EPYC).", "HSE06 relaxation, in the main cell, 30 runs: 5 to 14 s each on one H100.", "r²SCAN relaxation, in the large cell: 27 s on 32 vCPUs (AMD EPYC).", "r²SCAN relaxation, in the large cell, 5 runs: 5 to 8 s each on one H100.", "PBE0 relaxation, in the main cell, 6 runs: 5 to 7 s each on one H100.", "PBE0 band edges, in the primitive cell (9 atoms): 12 s on 32 vCPUs (AMD EPYC)."]}